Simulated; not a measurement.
{"formula": "C9H6CrO3", "space_group": "P2_1/m", "property": "point defect", "of": {"defect": "N on O's site", "site": ["O", "4f", 0.4275, 0.0631, 0.2759]}, "method": {"name": "r²SCAN+rVV10 supercell at one k-point, searched from several starting structures in PBEsol, corrected for its size, and set against HSE06's band edges", "program": "VASP 6.6.1, with our DFT code for the band edges and the permittivity, and pydefect 0.10.1 for the correction", "known_error": "Twenty-four acceptors' levels were 0.26 eV from measured ones on average, and mostly too deep; formation energies were 0.5 eV off for Schottky and Frenkel pairs, nearly all in halides, and a like calculation of neutral oxygen vacancies was 0.8 eV off."}, "notes": ["Only the nearest neighbours are listed, so longer bonds may be left out.", "The remaining notes are on the crystal's structure and ground state.", "In a crystal of molecules, the gap in r²SCAN+rVV10 was typically 35 to 45% narrower than by G₀W₀ in our tests."], "caution": "Some of these results are doubtful; see the notes after them.", "structure": {"cell": {"a": 5.878, "b": 10.782, "c": 6.422, "beta": 99.8}, "sites": [["Cr", "2e", 0.1669, 0.25, 0.4828], ["H", "4f", 0.1074, 0.0187, 0.7316], ["H", "4f", 0.2559, 0.6345, 0.3968], ["H", "4f", 0.4698, 0.1351, 0.8642], ["C", "2e", 0.944, 0.25, 0.2491], ["C", "4f", 0.099, 0.6843, 0.3358], ["C", "4f", 0.1053, 0.1192, 0.7369], ["C", "4f", 0.3115, 0.1851, 0.8108], ["C", "4f", 0.3252, 0.1347, 0.3592], ["O", "2e", 0.7957, 0.25, 0.1048], ["O", "4f", 0.4275, 0.0631, 0.2759]], "relaxed_in": "r²SCAN+rVV10", "starting_structure": "a measured one from the Crystallography Open Database"}, "values": {"stable_charges": null, "transition_levels": null, "formation_energy_with_fermi_level_at_valence_band_top_eV": null, "formation_energy_with_fermi_level_in_mid_gap_eV": null}, "ground_state": {"method": "r²SCAN+rVV10", "program": "our DFT code", "energy_above_hull_meV_per_atom": 354, "magnetic_order": "none"}, "notes_on_the_results": {"notes": ["Charges from +1 to −1 were calculated, in a supercell of 114 atoms whose images lie 9.4 Å apart. There, at one mean-value k-point, away from Γ, VASP relaxed ten defect structures with PBEsol, and then, with r²SCAN+rVV10, the best at each charge that the defect held. A relaxation stops, often at its first step in the second functional, once it is predicted to gain under 4 meV more in the first or 8 meV in the second, and that gain is counted. One that runs out of steps may have up to 50 meV left. The size correction (after Kumagai and Oba) uses a static permittivity of 3.6 to 3.9 by axis. Of two sites it is on the one that is lowest at a charge of −1, by 0.12 eV in PBEsol. Its other charges were started only there, and on another site its levels may differ.", "The band edges are HSE06's, by our DFT code, 4.2 eV apart. Aligned by the mean electrostatic potential, HSE06's valence-band top lies 0.40 eV below r²SCAN+rVV10's, and its conduction-band bottom 0.44 eV above r²SCAN+rVV10's, whose gap is 3.34 eV with the supercell's settings. Unless it is said below, a deep level stays put while those edges move, so its depth changes by that edge's shift.", "The defect's levels aren't settled, since at a charge of +1 a run didn't finish or didn't settle.", "The study goes on without counting those runs of the defect, so none of the numbers below is settled. As the Fermi level rises through the gap, the defect's charge goes from 0 to −1. (0/−1) lies 1.93 eV above the valence-band top and 2.24 eV below the conduction-band bottom. A missing state could only deepen the acceptor level.", "At a charge of −1, it has 1 C at 1.18 Å, where O had 1 C at 1.16 Å. At a charge of 0, with one unpaired electron and 76% of the atoms' spin on one Cr, it has 1 C at 1.17 Å, where O had 1 C at 1.16 Å.", "Formation energy, not settled: 1.54 eV with the Fermi level in mid-gap (1.70 eV at the valence-band top and −0.55 eV at the conduction-band bottom), with chemical potentials, counted from the elements at 0 K, of −1.03 eV for N and −2.60 eV for O, in equilibrium with elemental C, N₂ gas at 1000 K and 1 bar, solid CH₄ from the Materials Project, solid Cr(OH)₃ (structure by analogy) and solid CrO(OH) from the Materials Project. By these energies the crystal can't form from H₂ and O₂ at 1000 K and 1 bar (−0.71 eV for H and −1.10 eV for O), so, of the growths that its competing phases allow, the one that needs the least of those gases is taken, whether or not it is the best. Where the energy is below zero, the defect would form until it had moved the Fermi level. These energies put the crystal 354 meV per atom above its competing phases of other formulas, so it is taken as level with them, which narrows the chemical potentials' range or fixes them.", "At a charge of 0 the defect can capture an electron from the conduction-band bottom, which frees 2.24 eV. Its luminescence isn't settled, since its levels aren't, so these numbers are only for information. The atoms then move, by 1.9 amu^½ Å in mass-weighted distance, and give 0.35 eV to phonons, so the emission peaks at 1.89 eV. Of that relaxation, 0.11 eV is the correction for the cell's size, mostly for the ions' polarisation beyond it. The motion and its forces are only those within the cell. By the forces that set off that motion, the phonons' mean energy is 126 meV, and so the Huang–Rhys factor is 2.8. That makes the band 0.49 eV wide at half its height in the cold, and 0.50 eV at 300 K. The two states' parabolas cross 2.6 eV up, which is the classical barrier to capture without light. Any error in HSE06's gap passes into these energies.", "At a charge of +1 at least one starting structure didn't settle, or rearranged the whole cell, and is left out."]}, "run_times": {"this_property": ["Our DFT code, r²SCAN single point, 2 runs (38 atoms): 7 s (36 k-points) and 11 s (108 k-points) on 16 vCPUs (AMD EPYC).", "Our DFT code, r²SCAN single point with band energies, 3 runs (38 atoms): from 8 s (36 k-points, bands at 38 k-points) to 16 s (36 k-points, bands at 87 k-points) on 16 vCPUs, summing to 35 s.", "Our DFT code, HSE06 single point with band energies (38 atoms, 20 k-points, bands at 2 k-points): 2.6 min on 16 vCPUs (Intel Xeon).", "Our DFT code, r²SCAN DFPT Γ-point phonons, permittivity and Born charges with their ground state (38 atoms, 36 k-points, further k-points of its own for the field's response): 2.1 min on 16 vCPUs (Intel Xeon).", "pydefect, finite-size charge corrections, 10 runs: 2 to 3 s each on 4 vCPUs, summing to 22 s.", "Its runs, timed or not, include those on the perfect crystal, and any on an element, but not those behind its hull of competing phases."]}}